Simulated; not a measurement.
{"formula": "Ta4Nb3Mn", "space_group": "P4/mmm", "property": "orbital make-up of the electronic states", "method": {"name": "r²SCAN, with Löwdin's projections of the states", "program": "our DFT code", "known_error": "In our tests on 61 crystals, our DFT code and VASP agreed within 0.05 eV on a centre and 1 point on a share nine times in ten, but another choice of orbitals often changes a share by 10 to 60% of itself, and typically moves a centre by 0.1 eV, or by 0.3 for an early metal's d and 0.7 for a metal's p."}, "notes": ["Our DFT code projects the states on free atoms' orbitals, made orthogonal by Löwdin's method, and our own script averages over energy, so counts and shares are approximate.", "A shell's centre is the mean energy of the middle 80% of its filled states, over all its element's atoms, and its marks are the means around their 10% and 90% points. Its count includes its share of the bonds, so a formally empty shell has one too.", "Energies are from the Fermi level, and states are counted down to −12 eV, or −17 for Ta 5d and Nb 4d. A shell may have gaps between its marks, so its centre is a mean and needn't be a level. Weight in a distant band can pull a mark far out, and the centre too.", "Densities of states are of both spins, and are converged to about 5%, except beside narrow peaks and in dips. Those at the Fermi level are averaged over about 0.1 eV, so beside a steep edge they take in its tail.", "The rest of the states lies in shells that aren't named, such as most elements' outer s, or in no orbital, as between the atoms. Most metals' empty p shells aren't projected on, so their neighbours' counts and shares take in part of that weight.", "These states are calculated without spin–orbit coupling, which would split Ta 5d."], "values": {"filled_shells": {"Ta 5d": {"electrons_per_atom": 4.0, "centre_eV": -1.89, "lower_mark_eV": -3.7, "upper_mark_eV": -0.4}, "Nb 4d": {"electrons_per_atom": 4.3, "centre_eV": -1.78, "lower_mark_eV": -3.7, "upper_mark_eV": -0.3}, "Mn 3d": {"electrons_per_atom": 5.9, "centre_eV": -1.59, "lower_mark_eV": -3.2, "upper_mark_eV": -0.6}}, "states_at_the_fermi_level_per_eV_per_atom": 1.04, "mean_states_per_eV_per_atom_in_ranges_from_the_fermi_level": {"−1.5 to 0 eV": 1.41, "−0.3 to 0 eV": 1.25, "0 to 0.3 eV": 0.87, "0 to 1.5 eV": 0.71}, "shares_at_the_fermi_level_percent": {"Ta 5d": 39, "Nb 4d": 38, "Mn 3d": 7, "the rest": 15}, "states_at_the_fermi_level_per_eV_per_atom_of_its_element": {"Ta 5d": 0.82, "Nb 4d": 1.06, "Mn 3d": 0.62}}, "structure": {"cell": {"a": 3.21, "c": 13.234}, "sites": [["Ta", "2g", 0, 0, 0.1303], ["Ta", "2g", 0, 0, 0.388], ["Nb", "1c", 0.5, 0.5, 0], ["Nb", "2h", 0.5, 0.5, 0.2564], ["Mn", "1d", 0.5, 0.5, 0.5]], "relaxed_in": "r²SCAN", "starting_structure": "a calculated one from the Alexandria database"}, "ground_state": {"method": "r²SCAN", "program": "our DFT code", "energy_above_hull_meV_per_atom": 58, "magnetic_order": "none"}, "notes_on_the_results": {"notes": ["Within 1.5 eV of the Fermi level the density of states, per eV and atom and averaged over about 0.1 eV, is highest (1.51) at −1.30 eV. It stays above half of that from −2.12 to +0.28 eV, which reaches beyond those 1.5 eV. Within 1.5 eV of the Fermi level it is lowest (0.44) at +0.85 eV."]}, "run_times": {"this_property": ["Our DFT code, r²SCAN single point with density of states (8 atoms, 363 k-points, 2,000-point k-mesh for the density of states): 41 s on 4 vCPUs (AMD EPYC)."]}}